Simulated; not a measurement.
{"formula": "KCuS", "space_group": "Pnma", "property": "band gap under pressure", "method": {"name": "r²SCAN+rVV10, from cells of slightly less and more volume with the shape and atoms relaxed, at 0 K", "program": "dft", "known_error": "In our tests of r²SCAN on nine mostly stiff crystals without moments, the gap's dE/d ln V was on average 1.0 eV from the measured one and its dE/dP 7 meV per GPa, though a soft crystal's error per GPa can be many times that."}, "notes": ["The remaining notes are on the crystal's structure and ground state.", "A real form can lie above another if it is made at high pressure or temperature. DFT can also misrank two forms, as r²SCAN puts rutile above anatase, and hcp Co above bcc.", "r²SCAN+rVV10 puts Cu's and Ag's filled d levels too high, so such a compound's gap is typically 0.6 to 1.1 eV too narrow, and can close."], "caution": "Some of these results are doubtful; see the notes after them.", "structure": {"cell": {"a": 10.629, "b": 5.224, "c": 6.179}, "sites": [["K", "4c", 0.1556, 0.25, 0.4791], ["Cu", "4a", 0, 0, 0], ["S", "4c", 0.4114, 0.25, 0.7278]], "relaxed_in": "r²SCAN+rVV10", "starting_structure": "a calculated one from the Materials Project"}, "values": {"gap_slope_with_pressure_meV_per_GPa": -41.2, "gap_slope_with_log_volume_eV": 0.82, "least_direct_gap_slope_with_log_volume_eV": 0.69, "hydrostatic_bulk_modulus_GPa": 19.8}, "ground_state": {"method": "r²SCAN+rVV10", "program": "dft", "energy_above_hull_meV_per_atom": 24, "band_gap_eV": 1.87, "magnetic_order": "none"}, "notes_on_the_results": {"notes": ["With 2% less and more volume (steps of 0.02 in ln V), and the shape and atoms relaxed, the pressure changes by +0.41 and −0.38 GPa, which is a bulk modulus of 19.8 GPa. Each 1% of volume changes a by 0.44%, b by 0.10% and c by 0.46%.", "The r²SCAN+rVV10 gap changes by −17 meV when squeezed and by +16 meV when stretched, so dE/d ln V is 0.82 eV and dE/dP is −41.2 meV per GPa.", "The least direct gap changes by −14 meV when squeezed and by +14 meV when stretched, so its dE/d ln V is 0.69 eV and its dE/dP is −34.8 meV per GPa.", "A slope of under 1 eV in the volume is within the method's error, so even its sign is unsure.", "The remaining notes are on the crystal's structure and ground state.", "Another structure of this formula, one from Alexandria in space group Cmcm, lies 12 meV per atom below the crystal."]}, "run_times": {"this_property": ["r²SCAN+rVV10 relaxation in a fixed cell, 8 runs (12 atoms, 108 k-points): from 9 s (1 step) to 19 s (4 steps) on 16 vCPUs (AMD EPYC), summing to 1.7 min.", "r²SCAN+rVV10 single point with band energies, 3 runs (12 atoms, 36 k-points): from 8 s (bands at 51 k-points) to 9 s (bands at 29 k-points) on 16 vCPUs (AMD EPYC), summing to 26 s.", "Together these used 34 vCPU-minutes."]}}